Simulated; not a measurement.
{"formula": "CoNi7", "space_group": "Fm-3m", "property": "Raman spectrum", "method": {"name": "harmonic modes at Γ, from force constants by displacements in r²SCAN", "program": "The DFT code, with our own scripts for the modes and their symmetries", "known_error": "In our tests on 8 metals, half of 23 measured Raman lines were met within 2.1%, but three were 13 to 15% off."}, "notes": ["Scattering by magnons is left out.", "The k-points can move a metal's low modes far: in our tests a denser mesh raised one by half in one metal, and made a large imaginary one real in another.", "The remaining notes are on the crystal's structure and ground state.", "r²SCAN puts the magnetic metals Cr, Fe and Co too low in energy beside many of their compounds, so one that has been made can seem unstable, most of all where that element is among its competing phases.", "r²SCAN can give a metal moments that are too large, or that the real one lacks, and can choose the wrong order."], "structure": {"cell": {"a": 6.967}, "sites": [["Co", "4a", 0, 0, 0], ["Ni", "4b", 0.5, 0.5, 0.5], ["Ni", "24d", 0, 0.25, 0.25]], "relaxed_in": "r²SCAN", "starting_structure": "a calculated one from the Alexandria database"}, "values": {"lines_allowed_by_symmetry": 0, "strongest_line_cm-1": null, "strongest_line_percent_of_area": null, "strongest_line_efficiency_1e-9_per_cm_per_sr": 0, "total_efficiency_1e-9_per_cm_per_sr": 0, "lines": [], "optical_modes_by_where_symmetry_allows_them": {"infrared": "4T1u", "neither Raman nor infrared": "A2u + Eu + 2T2u"}}, "ground_state": {"method": "r²SCAN", "program": "dft", "energy_above_hull_meV_per_atom": 11, "magnetic_order": "ferromagnetic"}, "notes_on_the_results": {"notes": ["There is no first-order Raman line. Weaker scattering by pairs of phonons isn't calculated.", "A separate calculation of its harmonic spectrum, by frozen waves, found no imaginary mode at its own wavevectors."]}, "run_times": {"this_property": ["r²SCAN finite-difference Γ-point phonons with their ground state (8 atoms, 1,024 k-points, spin-polarised): 4.3 min on 16 vCPUs (Intel Xeon)."]}}